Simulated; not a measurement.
{"formula": "Cr2F5", "space_group": "C2/c", "property": "Bader charges", "method": {"name": "r²SCAN+U (U = 1 eV on Cr), with Bader's analysis of the density", "program": "our DFT code", "known_error": "In our tests on over 100 crystals, our DFT code's and VASP's mean charges of an element differed by 0.01 e in the median, and by about 0.3 e at most, in perchlorates, where our DFT code's match a calculation with all the electrons."}, "notes": ["Sites are numbered by element in the order of the structure's list, and are given only where an element's atoms differ by 0.05 e or more.", "A Bader charge is not an oxidation state: in a salt it's usually smaller, and in an alloy it also counts how the atoms share the space.", "Our own script averages the atoms' charges, and gives any maximum of the density on a bond between two like atoms of a non-metal or metalloid to those atoms.", "The remaining notes are on the crystal's structure and ground state.", "In our tests on five chlorides and bromides, the gap in r²SCAN with a U was up to 1.5 eV too narrow. We have tested no fluoride, whose gap may be several eV too narrow.", "r²SCAN+U can choose the wrong magnetic order, or give one to a crystal that really has none."], "caution": "The crystal's structure or ground state is in some doubt; see the notes after the results.", "structure": {"cell": {"a": 7.809, "b": 7.456, "c": 7.131, "beta": 120.53}, "sites": [["Cr", "4c", 0.25, 0.25, 0], ["Cr", "4d", 0.25, 0.25, 0.5], ["F", "4e", 0, 0.1842, 0.25], ["F", "8f", 0.1326, 0.2232, 0.6787], ["F", "8f", 0.1811, 0.4957, 0.4603]], "relaxed_in": "r²SCAN+U (U = 1 eV on Cr)", "starting_structure": "a measured one from the Crystallography Open Database"}, "values": {"mean_charges_e": {"Cr": 1.86, "F": -0.74}, "charges_of_unlike_sites_e": {"Cr1": 1.63, "Cr2": 2.09}, "mean_basin_volumes_Å3": {"Cr": 9.6, "F": 14.0}}, "ground_state": {"method": "r²SCAN+U", "program": "our DFT code", "energy_above_hull_meV_per_atom": 10, "magnetic_order": "antiferromagnetic"}, "notes_on_the_results": {"notes": ["The remaining notes are on the crystal's structure and ground state.", "The lowest calculated mixture of competing phases rests on the fitted energy of Cr, with which that metal's compounds are usually off by 0.1 eV for each of its atoms, and seldom by over 0.3. Alloys and other metal-rich compounds of Cr are left out in r²SCAN+U, and one of them might lower the mixture.", "In rougher runs, whose k-points may differ, another magnetic order has nearly the lowest one's energy, and a gap in r²SCAN+U that is about 0.4 eV wider."]}, "run_times": {"this_property": ["Our DFT code, r²SCAN+U single point with Bader charges (28 atoms, 120 k-points, spin-polarised): 36 s on 16 vCPUs (AMD EPYC)."]}}